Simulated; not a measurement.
{"formula": "SrEr2S4", "space_group": "Pnma", "property": "lattice thermal conductivity", "of": {"temperature_K": 600}, "method": {"name": "the phonons' Boltzmann equation with three-phonon, four-phonon and isotope scattering, and wave-like tunnelling between branches, on forces from r²SCAN", "program": "Our DFT code, phono3py 4.13 and FourPhonon 1.3, with our own scripts for the force constants", "known_error": "In our test of r²SCAN near 300 K on 7 crystals with such strongly damped phonons, it was typically a factor of 1.4 from the measured value, and mostly too low."}, "notes": ["The crystal is taken as perfectly ordered, and any mixing of its elements on one kind of site, as in a solid solution, would usually lower the conductivity, and greatly if their masses differ widely.", "The conductivity is a mean over directions, for the perfect lattice as it is at 0 K, whether or not that survives to this temperature.", "The force constants were fitted to the forces in 50 randomly displaced supercells, with Born charges found by perturbation theory in our DFT code with r²SCAN.", "The strongest bonds set the cubic forces' share, which says little of a loosely held atom.", "The carriers' medians are weighted by the heat that each mode carries, and that of the free path needn't be the product of the other two. These medians follow whichever modes still carry the heat, so more scattering can raise them.", "The carriers' speed along a direction is only its part that way, and the figures that name no direction are of the mean.", "Branches are counted from the lowest at each wavevector.", "The phonons' mesh has 195 wavevectors, and a listed mode's share of the heat is that of all its equivalent wavevectors together. The modes nearest Γ also stand for the longer waves that the mesh misses, so their shares, and those of the lowest frequencies, depend on the mesh.", "Tunnelling between branches is in the conductivity, and is left out of the shares of the heat and of the medians.", "The 4f levels of Er, which scatter phonons and hold heat in a real crystal, are left out.", "An element's sites are numbered in the order in which the structure lists them.", "Wavevectors q are in the reciprocal axes of the conventional cell.", "Our tests of these vibrations against measurement had no crystal with a partly filled 4f shell in the core.", "The remaining notes are on the crystal's structure and ground state.", "Er is calculated as trivalent, with its 4f electrons held in the core, so their moment and levels are left out. Its PAW file is pslibrary's, regenerated with an added f projector that was set by agreement with VASP.", "The gap in r²SCAN is usually too narrow, but the 4f levels that are left out, above all Pr's and Tb's, can really lie inside a wide gap, and make the real one narrower still."], "caution": "Some of these results are doubtful; see the notes after them.", "values": {"conductivity_W_per_m_K": 1.3, "conductivity_by_axis_W_per_m_K": {"a": 0.88, "b": 2.0, "c": 1.1}, "isotopically_pure_conductivity_W_per_m_K": 1.4, "conductivity_in_100_nm_grains_W_per_m_K": 1.1, "conductivity_by_axis_within_one_100_nm_grain_W_per_m_K": {"a": 0.72, "b": 1.6, "c": 0.92}, "frequency_below_which_heat_is_carried_in_100_nm_grains_cm-1": {"50%": 49, "90%": 114}, "percent_of_heat_by_the_lowest_three_branches_in_100_nm_grains": 46, "lattice_thermal_diffusivity_mm2_per_s": 0.8, "isochoric_heat_capacity_MJ_per_m3_K": 1.69, "heat_carriers": {"median_free_path_nm": 18, "median_speed_km_per_s": 2.2, "median_lifetime_ps": 6.0, "percent_of_heat_capacity_that_carries_half_the_heat": 0.57}, "heat_carriers_along_the_best_direction": {"median_speed_km_per_s": 1.6, "median_lifetime_ps": 4.4, "percent_of_heat_capacity_that_carries_half_the_heat": 0.75}, "heat_carriers_along_the_worst_direction": {"median_speed_km_per_s": 1.6, "median_lifetime_ps": 8.6, "percent_of_heat_capacity_that_carries_half_the_heat": 0.27}, "frequency_below_which_heat_is_carried_cm-1": {"50%": 40, "90%": 105}, "percent_of_heat_by_frequency_cm-1": {"0 to 40": 49, "40 to 60": 20, "60 to 80": 14, "80 to 100": 5, "100 to 120": 5, "120 to 140": 2, "over 140": 5}, "percent_of_heat_by_branch": {"1": 17, "2": 23, "3": 14, "4": 6, "5": 6, "6": 4, "7 to 84": 30}, "modes_that_carry_the_most_heat": [{"branch": 3, "at": "q = (0, 1/13, 0)", "equivalent_wavevectors": 2, "frequency_cm-1": 32, "speed_km_per_s": 4.8, "lifetime_ps": 29, "percent_of_heat": 6.7}, {"branch": 2, "at": "q = (1/5, 1/13, 1/3)", "equivalent_wavevectors": 8, "frequency_cm-1": 30, "speed_km_per_s": 2.5, "lifetime_ps": 18, "percent_of_heat": 3.8}, {"branch": 2, "at": "q = (0, 1/13, 1/3)", "equivalent_wavevectors": 4, "frequency_cm-1": 27, "speed_km_per_s": 2.5, "lifetime_ps": 30, "percent_of_heat": 3.8}, {"branch": 3, "at": "q = (1/5, 1/13, 0)", "equivalent_wavevectors": 4, "frequency_cm-1": 39, "speed_km_per_s": 4.3, "lifetime_ps": 9.8, "percent_of_heat": 3.1}, {"branch": 4, "at": "q = (0, 0, 1/3)", "equivalent_wavevectors": 2, "frequency_cm-1": 38, "speed_km_per_s": 4.4, "lifetime_ps": 11, "percent_of_heat": 2.9}, {"branch": 6, "at": "q = (1/5, 1/13, 1/3)", "equivalent_wavevectors": 8, "frequency_cm-1": 53, "speed_km_per_s": 3.7, "lifetime_ps": 4.9, "percent_of_heat": 2.2}, {"branch": 5, "at": "q = (1/5, 0, 1/3)", "equivalent_wavevectors": 4, "frequency_cm-1": 43, "speed_km_per_s": 4.1, "lifetime_ps": 6.6, "percent_of_heat": 2.2}, {"branch": 5, "at": "q = (0, 1/13, 1/3)", "equivalent_wavevectors": 4, "frequency_cm-1": 49, "speed_km_per_s": 4.4, "lifetime_ps": 5.1, "percent_of_heat": 1.9}], "heat_capacity_weighted_anharmonic_linewidth_percent_of_frequency": 4.5, "cubic_forces_at_classical_thermal_displacements_percent_of_harmonic": 25, "four_phonon_percent_of_heat_carrying_phonons_scattering": 12, "tunnelling_percent_of_conductivity": 17}, "structure": {"cell": {"a": 11.975, "b": 3.95, "c": 14.222}, "sites": [["Sr", "4c", 0.2412, 0.25, 0.1627], ["Er", "4c", 0.0649, 0.25, 0.3895], ["Er", "4c", 0.0819, 0.25, 0.8999], ["S", "4c", 0.0867, 0.25, 0.5773], ["S", "4c", 0.2941, 0.25, 0.8288], ["S", "4c", 0.3722, 0.25, 0.5276], ["S", "4c", 0.475, 0.25, 0.2841]], "relaxed_in": "r²SCAN", "starting_structure": "a calculated one from the Materials Project"}, "ground_state": {"method": "r²SCAN", "program": "our DFT code", "energy_above_hull_meV_per_atom": 0, "magnetic_order_without_4f_moments": "none"}, "notes_on_the_results": {"notes": ["The conductivity would be 13% higher without four-phonon scattering, and 1% lower in the relaxation-time approximation.", "Our own correction for the longest sound waves, which phono3py's mesh samples poorly, gives 14% of the conductivity.", "The grains' walls are taken to scatter every phonon. The conductivity in grains includes 0.23 W/(m K) of tunnelling, which was calculated again with the walls' scattering added to the modes' widths. The values by axis within one grain include tunnelling.", "Tunnelling isn't calculated again for the mean values without four-phonon scattering and with one isotope of each element, but is held at 0.23 W/(m K).", "By the fitted force constants, the lowest optical mode at Γ is 43 cm⁻¹, moving the atoms mostly along a, with 70% of its kinetic energy on Er (43% on Er1 and 26% on Er2), 19% on S and 11% on Sr; and the lowest mode of the waves that double the cell, at q = (0, 0, 1/2), is 26 cm⁻¹, moving the atoms mostly along a, with 63% of its kinetic energy on Er (33% on Er1 and 29% on Er2), 22% on S and 15% on Sr. Under 40 cm⁻¹ the fit can be off by tens of cm⁻¹, and can hide a weak instability. A mode can be low because its atoms are heavy, so these shares needn't show which atom is held most loosely.", "At 600 K its phonons are strongly damped. Heat then also shifts their frequencies, which is left out, and can change the value by a third or more.", "A separate calculation of its harmonic spectrum, by frozen waves, found no imaginary mode at its own wavevectors."]}, "run_times": {"this_property": ["Drawing of randomly displaced supercells: 2 s on 4 vCPUs (AMD EPYC).", "Our DFT code, r²SCAN single point, 54 runs: from 18 s (112 atoms, 2 k-points) to 1.8 min (140 atoms, 2×2×2 k-mesh) on 16 vCPUs (AMD EPYC), summing to 33 min.", "Our DFT code, r²SCAN DFPT permittivity and Born charges with their ground state (28 atoms, 24 k-points, 160-point k-mesh for the field's response in a reduced basis): 11 min on 16 vCPUs (AMD EPYC).", "phono3py and FourPhonon, phonon Boltzmann transport with three-phonon scattering and randomly sampled four-phonon processes, after a fit of force constants to given forces (28 atoms, 195 three-phonon q-points): 7.1 min on 16 vCPUs (AMD EPYC).", "Together these used 14 vCPU-hours."]}}